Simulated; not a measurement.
{"formula": "RbF·2H2O", "space_group": "Pmc2_1", "property": "spin–orbit splittings at the band edges", "method": {"name": "r²SCAN with spin–orbit coupling", "program": "dft", "known_error": "In our tests on 11 semiconductors with no atom heavier than tellurium, r²SCAN's split-off energies were typically 5% under the measured ones (in Carrier and Wei, arXiv:cond-mat/0403409), while its gaps are usually too narrow, and its spin splittings have had only one test against measurement (Sakano et al., arXiv:1205.3005)."}, "notes": ["The bands, and so the gap, were made self-consistent with spin–orbit coupling, with no atom moved.", "Coordinates of k are in the reciprocal axes of the conventional cell.", "The remaining notes are on the crystal's structure and ground state.", "The gap in r²SCAN+rVV10 is typically 20 to 30% too narrow, by our tests."], "structure": {"cell": {"a": 4.205, "b": 5.366, "c": 8.746}, "sites": [["Rb", "2a", 0, 0.111, 0], ["O", "2a", 0, 0.3164, 0.2979], ["O", "2b", 0.5, 0.2186, 0.6143], ["H", "2b", 0.5, 0.2934, 0.7163], ["H", "2b", 0.5, 0.3595, 0.5434], ["H", "4c", 0.1856, 0.4127, 0.3312], ["F", "2b", 0.5, 0.421, 0.8959]], "relaxed_in": "r²SCAN+rVV10", "starting_structure": "a guess, made by putting other elements into another crystal's structure, and relaxing or resizing it with learned potentials"}, "values": {"r²SCAN_gap_without_the_coupling_eV": 5.83, "r²SCAN_gap_with_the_coupling_eV": 5.83, "valence_top_at": "zone-boundary point k = (0.5, 0.5, 0)", "conduction_bottom_at": "Γ", "valence_spin_splitting_meV": 0, "valence_spin_splitting_coefficient_α_eV_Å": "under 0.05", "conduction_spin_splitting_meV": 0, "conduction_spin_splitting_coefficient_α_eV_Å": "under 0.05"}, "ground_state": {"method": "r²SCAN+rVV10", "program": "dft", "energy_above_hull_meV_per_atom": 3, "magnetic_order": "none"}, "notes_on_the_results": {"notes": ["Without the coupling, neither edge is a threefold level that lies clear of the other bands, so no split-off energy is given.", "Spins at the valence edge: the band's two branches lie within 1 meV of each other. Near the zone-boundary point k = (0.5, 0.5, 0) they have no splitting that is linear in k, or one with a coefficient under 0.05 eV Å. The fit gives about 0.017, which is too small to be resolved here.", "Spins at the conduction edge: the band's two branches lie within 1 meV of each other. Near Γ they have no splitting that is linear in k, or one with a coefficient under 0.05 eV Å. The fit gives about 0.005, which is too small to be resolved here."]}, "run_times": {"this_property": ["r²SCAN single point, 2 runs (16 atoms): 8 s (48 k-points) and 16 s (180 k-points) on 4 vCPUs (AMD EPYC).", "r²SCAN single point with band energies (16 atoms, 48 k-points, bands at 85 k-points): 7 s on 16 vCPUs (AMD EPYC).", "r²SCAN single point with band energies, 2 runs (16 atoms, 48 k-points): 9 s (bands at 16 k-points) and 9 s (bands at 8 k-points) on 4 vCPUs (AMD EPYC).", "r²SCAN+SOC single point with band energies (16 atoms, 48 k-points, with a search for the band edges over many further k-points): 15 s on 16 vCPUs (AMD EPYC).", "Together these used 8.7 vCPU-minutes."]}}